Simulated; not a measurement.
{"series": "Selective deposition: a molecule's loss from a layer of EtOH [ethanol] on amorphous WO₃ with 4.1 OH per nm² (a model of tungsten's native oxide), by each co-reactant", "what_changes": "the co-reactant", "about": "These values are gathered from the members' own records, and the series may have further members that aren't given here. A pair of members is compared in the methods that have both. The methods disagree on it if two put it in opposite orders, each by more than any stated margin, and it's otherwise too close to tell if one is within that margin. Signs are counted likewise. A percentage is null where the mean size is within the margin. Agreement between methods doesn't show that they're right.", "quantities": [{"quantity": "the energy of the fastest reaction's top, from the reactants, in eV", "methods_and_checks": ["Each member is the first loss from one small, full layer, of a molecule from its better-held half (or of the nearest pairs, for a disulfide). A molecule's going back as it came is left out of the losses by heat. Which sorts were searched depends on what lies near those molecules, such as a proton of the face's, so a difference between members may be their packings' doing. A lower path, or another reaction altogether, may exist. Plane-wave PAW DFT on slabs in the DFT code. Learned potentials proposed the structures, r²SCAN+rVV10 converged them, and any other method is a single point on those. Energies have no zero-point terms. The fastest of the searched reactions is taken for each member, by transition-state theory at 250 °C and 10 Pa, so its sort can change along the series. No rate can exceed the gas's collisions with a site. A star marks what is bound to the surface, and an amorphous face is one small patch, whose sites may not be typical. A product can fall back until its by-product leaves, or until a further step uses it up, which is assumed to take a second. An H atom that splits off an arriving molecule on a metal is assumed not to return. This method's transition states missed our check against measurements: r²SCAN+rVV10 put 18 of 19, mostly of small molecules on silicon and metals, lower against the gas than experiments do, and was off by 0.38 eV on average (76% of their mean size, or 3.7 decades in a rate at 250 °C), and rev-vdW-DF2 by 0.30 eV (59%). A second check judged r²SCAN+rVV10's mean errors by pass marks that we fixed beforehand. Its measurements are mostly of small molecules, and its desorptions mostly of weakly bound ones, near 200 K. The 55 free-energy barriers to desorption from metals were 22% off, mostly too high, which passes, but is no better than guessing one value for all (rev-vdW-DF2 was 30% off, mostly too low, and misses). Without Au and Ag r²SCAN+rVV10's error is 32%, which would miss. The 31 on bare oxides and graphite were 18% off, which passes (rev-vdW-DF2 was 29% off, and misses). The 20 prefactors of desorption were 1.5 decades off, mostly too high, which only just passes, but is no better than guessing one value for all. The 16 free-energy barriers to a first reaction on metals were 26% off, mostly too low, which misses (rev-vdW-DF2 was 26% off, mostly too low, and misses). The 14 free-energy barriers to a layer's decomposition on metals were 51% off, mostly too high, which misses, and is no better than guessing one value for all (rev-vdW-DF2 was 50% off, and misses). The worst was four times too high, in a perfect layer that left its fragments no free site, and 3 more layers gave no value. The 10 chances that a precursor reacts at a collision were 4.2 decades off, too high in 8, which misses, and is no better than guessing one value for all (rev-vdW-DF2 was 4.0 decades off, too high in 8, and misses). About half of those references are our estimates from the dose that saturates a face, whereas the calculation is for its best site. The 12 chances that H₂ or CH₄ reacts at a collision with a metal were 1.6 decades off, too high in 12, which passes (rev-vdW-DF2 was 1.0 decades off, too high in 10, and passes). The 43 full layers' densities were 27% off, which misses. On metals the outcome was right for 42 of 43 molecules that react on heating, and 18 of 27 that leave whole, which misses. Another 5 of its slowest cases hadn't ended. No rate was checked for a precursor of Mo, Ru or Hf, on a native oxide, or for any precursor on a layer. These are calculated steps on ideal slabs, and no forecast of whether or where a film grows, even where the methods agree. A rule that we built on such steps called 22 of 50 published cases of selective deposition rightly (44%), where always saying “no selectivity” gets 25."], "members": [{"member": "H₂ [hydrogen]", "note": "C₂H₅O* + H₂ → EtOH + H*. D3's coefficients for W switch near these structures, by a step of about 0.13 eV for each such atom, so HSE06-D3(BJ)'s values are less sure. The layer is crowded, in that its weakest molecule gains 0.4 eV less than a lone one in r²SCAN+rVV10. Any one molecule's loss can relieve that, so a fast loss may only thin the layer.", "r²SCAN+rVV10": 1.88, "rev-vdW-DF2": 1.85, "optB88-vdW": 1.92, "HSE06-D3(BJ)": 1.88, "ωB97M-V": 2.03}, {"member": "H₂O [water]", "note": "C₂H₅O* + H₂O → EtOH + OH*. Another proposed path, which might be lower, came to nothing in DFT. D3's coefficients for W switch near these structures, by a step of about 0.13 eV for each such atom, so HSE06-D3(BJ)'s values are less sure. The layer is crowded, in that its weakest molecule gains 0.4 eV less than a lone one in r²SCAN+rVV10. Any one molecule's loss can relieve that, so a fast loss may only thin the layer.", "r²SCAN+rVV10": 0.88, "rev-vdW-DF2": 0.92, "optB88-vdW": 0.9, "HSE06-D3(BJ)": 1.27, "ωB97M-V": 1.06}], "agreement": {"margin": 0.03, "all methods": {"on_each_member's_sign": {"agree": 2, "disagree": 0}, "on_each_pair's_order": {"agree": 1, "disagree": 0}}, "rev-vdW-DF2 against r²SCAN+rVV10": {"on_each_member's_sign": {"agree": 2, "disagree": 0}, "on_each_pair's_order": {"agree": 1, "disagree": 0}, "mean_difference": 0.005, "mean_absolute_difference_as_percent_of_the_mean_size": 2.5, "mean_absolute_difference_in_changes_between_members_as_percent_of_their_mean_size": 7.0}, "optB88-vdW against r²SCAN+rVV10": {"on_each_member's_sign": {"agree": 2, "disagree": 0}, "on_each_pair's_order": {"agree": 1, "disagree": 0}, "mean_difference": 0.03, "mean_absolute_difference_as_percent_of_the_mean_size": 2.2, "mean_absolute_difference_in_changes_between_members_as_percent_of_their_mean_size": 2.0}, "HSE06-D3(BJ) against r²SCAN+rVV10": {"on_each_member's_sign": {"agree": 2, "disagree": 0}, "on_each_pair's_order": {"agree": 1, "disagree": 0}, "mean_difference": 0.195, "mean_absolute_difference_as_percent_of_the_mean_size": 14.1, "mean_absolute_difference_in_changes_between_members_as_percent_of_their_mean_size": 39.0}, "ωB97M-V against r²SCAN+rVV10": {"on_each_member's_sign": {"agree": 2, "disagree": 0}, "on_each_pair's_order": {"agree": 1, "disagree": 0}, "mean_difference": 0.165, "mean_absolute_difference_as_percent_of_the_mean_size": 12.0, "mean_absolute_difference_in_changes_between_members_as_percent_of_their_mean_size": 3.0}}}, {"quantity": "the fastest reaction's barrier from the bound molecule, in eV", "methods_and_checks": ["Each member is the first loss from one small, full layer, of a molecule from its better-held half (or of the nearest pairs, for a disulfide). A molecule's going back as it came is left out of the losses by heat. Which sorts were searched depends on what lies near those molecules, such as a proton of the face's, so a difference between members may be their packings' doing. A lower path, or another reaction altogether, may exist. Plane-wave PAW DFT on slabs in the DFT code. Learned potentials proposed the structures, r²SCAN+rVV10 converged them, and any other method is a single point on those. Energies have no zero-point terms. The fastest of the searched reactions is taken for each member, by transition-state theory at 250 °C and 10 Pa, so its sort can change along the series. No rate can exceed the gas's collisions with a site. A star marks what is bound to the surface, and an amorphous face is one small patch, whose sites may not be typical. A product can fall back until its by-product leaves, or until a further step uses it up, which is assumed to take a second. An H atom that splits off an arriving molecule on a metal is assumed not to return. This method's transition states missed our check against measurements: r²SCAN+rVV10 put 18 of 19, mostly of small molecules on silicon and metals, lower against the gas than experiments do, and was off by 0.38 eV on average (76% of their mean size, or 3.7 decades in a rate at 250 °C), and rev-vdW-DF2 by 0.30 eV (59%). A second check judged r²SCAN+rVV10's mean errors by pass marks that we fixed beforehand. Its measurements are mostly of small molecules, and its desorptions mostly of weakly bound ones, near 200 K. The 55 free-energy barriers to desorption from metals were 22% off, mostly too high, which passes, but is no better than guessing one value for all (rev-vdW-DF2 was 30% off, mostly too low, and misses). Without Au and Ag r²SCAN+rVV10's error is 32%, which would miss. The 31 on bare oxides and graphite were 18% off, which passes (rev-vdW-DF2 was 29% off, and misses). The 20 prefactors of desorption were 1.5 decades off, mostly too high, which only just passes, but is no better than guessing one value for all. The 16 free-energy barriers to a first reaction on metals were 26% off, mostly too low, which misses (rev-vdW-DF2 was 26% off, mostly too low, and misses). The 14 free-energy barriers to a layer's decomposition on metals were 51% off, mostly too high, which misses, and is no better than guessing one value for all (rev-vdW-DF2 was 50% off, and misses). The worst was four times too high, in a perfect layer that left its fragments no free site, and 3 more layers gave no value. The 10 chances that a precursor reacts at a collision were 4.2 decades off, too high in 8, which misses, and is no better than guessing one value for all (rev-vdW-DF2 was 4.0 decades off, too high in 8, and misses). About half of those references are our estimates from the dose that saturates a face, whereas the calculation is for its best site. The 12 chances that H₂ or CH₄ reacts at a collision with a metal were 1.6 decades off, too high in 12, which passes (rev-vdW-DF2 was 1.0 decades off, too high in 10, and passes). The 43 full layers' densities were 27% off, which misses. On metals the outcome was right for 42 of 43 molecules that react on heating, and 18 of 27 that leave whole, which misses. Another 5 of its slowest cases hadn't ended. No rate was checked for a precursor of Mo, Ru or Hf, on a native oxide, or for any precursor on a layer. These are calculated steps on ideal slabs, and no forecast of whether or where a film grows, even where the methods agree. A rule that we built on such steps called 22 of 50 published cases of selective deposition rightly (44%), where always saying “no selectivity” gets 25."], "members": [{"member": "H₂ [hydrogen]", "note": "C₂H₅O* + H₂ → EtOH + H*. D3's coefficients for W switch near these structures, by a step of about 0.13 eV for each such atom, so HSE06-D3(BJ)'s values are less sure. The layer is crowded, in that its weakest molecule gains 0.4 eV less than a lone one in r²SCAN+rVV10. Any one molecule's loss can relieve that, so a fast loss may only thin the layer.", "r²SCAN+rVV10": 1.97, "rev-vdW-DF2": 1.95, "optB88-vdW": 2.06, "HSE06-D3(BJ)": 2.0, "ωB97M-V": 2.14}, {"member": "H₂O [water]", "note": "C₂H₅O* + H₂O → EtOH + OH*. Another proposed path, which might be lower, came to nothing in DFT. D3's coefficients for W switch near these structures, by a step of about 0.13 eV for each such atom, so HSE06-D3(BJ)'s values are less sure. The layer is crowded, in that its weakest molecule gains 0.4 eV less than a lone one in r²SCAN+rVV10. Any one molecule's loss can relieve that, so a fast loss may only thin the layer.", "r²SCAN+rVV10": 1.5, "rev-vdW-DF2": 1.43, "optB88-vdW": 1.47, "HSE06-D3(BJ)": 1.76, "ωB97M-V": 1.58}], "agreement": {"margin": 0.03, "all methods": {"on_each_member's_sign": {"agree": 2, "disagree": 0}, "on_each_pair's_order": {"agree": 1, "disagree": 0}}, "rev-vdW-DF2 against r²SCAN+rVV10": {"on_each_member's_sign": {"agree": 2, "disagree": 0}, "on_each_pair's_order": {"agree": 1, "disagree": 0}, "mean_difference": -0.045, "mean_absolute_difference_as_percent_of_the_mean_size": 2.6, "mean_absolute_difference_in_changes_between_members_as_percent_of_their_mean_size": 10.6}, "optB88-vdW against r²SCAN+rVV10": {"on_each_member's_sign": {"agree": 2, "disagree": 0}, "on_each_pair's_order": {"agree": 1, "disagree": 0}, "mean_difference": 0.03, "mean_absolute_difference_as_percent_of_the_mean_size": 3.5, "mean_absolute_difference_in_changes_between_members_as_percent_of_their_mean_size": 25.5}, "HSE06-D3(BJ) against r²SCAN+rVV10": {"on_each_member's_sign": {"agree": 2, "disagree": 0}, "on_each_pair's_order": {"agree": 1, "disagree": 0}, "mean_difference": 0.145, "mean_absolute_difference_as_percent_of_the_mean_size": 8.4, "mean_absolute_difference_in_changes_between_members_as_percent_of_their_mean_size": 48.9}, "ωB97M-V against r²SCAN+rVV10": {"on_each_member's_sign": {"agree": 2, "disagree": 0}, "on_each_pair's_order": {"agree": 1, "disagree": 0}, "mean_difference": 0.125, "mean_absolute_difference_as_percent_of_the_mean_size": 7.2, "mean_absolute_difference_in_changes_between_members_as_percent_of_their_mean_size": 19.1}}}, {"quantity": "the fastest reaction's effective free-energy barrier G at 250 °C and 10 Pa, in eV, such that its rate for a site is (kT/h) exp(−G/kT)", "methods_and_checks": ["Each member is the first loss from one small, full layer, of a molecule from its better-held half (or of the nearest pairs, for a disulfide). A molecule's going back as it came is left out of the losses by heat. Which sorts were searched depends on what lies near those molecules, such as a proton of the face's, so a difference between members may be their packings' doing. A lower path, or another reaction altogether, may exist. Plane-wave PAW DFT on slabs in the DFT code. Learned potentials proposed the structures, r²SCAN+rVV10 converged them, and any other method is a single point on those. Energies have no zero-point terms. The fastest of the searched reactions is taken for each member, by transition-state theory at 250 °C and 10 Pa, so its sort can change along the series. No rate can exceed the gas's collisions with a site. A star marks what is bound to the surface, and an amorphous face is one small patch, whose sites may not be typical. A product can fall back until its by-product leaves, or until a further step uses it up, which is assumed to take a second. An H atom that splits off an arriving molecule on a metal is assumed not to return. This method's transition states missed our check against measurements: r²SCAN+rVV10 put 18 of 19, mostly of small molecules on silicon and metals, lower against the gas than experiments do, and was off by 0.38 eV on average (76% of their mean size, or 3.7 decades in a rate at 250 °C), and rev-vdW-DF2 by 0.30 eV (59%). A second check judged r²SCAN+rVV10's mean errors by pass marks that we fixed beforehand. Its measurements are mostly of small molecules, and its desorptions mostly of weakly bound ones, near 200 K. The 55 free-energy barriers to desorption from metals were 22% off, mostly too high, which passes, but is no better than guessing one value for all (rev-vdW-DF2 was 30% off, mostly too low, and misses). Without Au and Ag r²SCAN+rVV10's error is 32%, which would miss. The 31 on bare oxides and graphite were 18% off, which passes (rev-vdW-DF2 was 29% off, and misses). The 20 prefactors of desorption were 1.5 decades off, mostly too high, which only just passes, but is no better than guessing one value for all. The 16 free-energy barriers to a first reaction on metals were 26% off, mostly too low, which misses (rev-vdW-DF2 was 26% off, mostly too low, and misses). The 14 free-energy barriers to a layer's decomposition on metals were 51% off, mostly too high, which misses, and is no better than guessing one value for all (rev-vdW-DF2 was 50% off, and misses). The worst was four times too high, in a perfect layer that left its fragments no free site, and 3 more layers gave no value. The 10 chances that a precursor reacts at a collision were 4.2 decades off, too high in 8, which misses, and is no better than guessing one value for all (rev-vdW-DF2 was 4.0 decades off, too high in 8, and misses). About half of those references are our estimates from the dose that saturates a face, whereas the calculation is for its best site. The 12 chances that H₂ or CH₄ reacts at a collision with a metal were 1.6 decades off, too high in 12, which passes (rev-vdW-DF2 was 1.0 decades off, too high in 10, and passes). The 43 full layers' densities were 27% off, which misses. On metals the outcome was right for 42 of 43 molecules that react on heating, and 18 of 27 that leave whole, which misses. Another 5 of its slowest cases hadn't ended. No rate was checked for a precursor of Mo, Ru or Hf, on a native oxide, or for any precursor on a layer. These are calculated steps on ideal slabs, and no forecast of whether or where a film grows, even where the methods agree. A rule that we built on such steps called 22 of 50 published cases of selective deposition rightly (44%), where always saying “no selectivity” gets 25."], "members": [{"member": "H₂ [hydrogen]", "note": "C₂H₅O* + H₂ → EtOH + H*. In r²SCAN+rVV10 that rate is 10^-16.2 s⁻¹. D3's coefficients for W switch near these structures, by a step of about 0.13 eV for each such atom, so HSE06-D3(BJ)'s values are less sure. The layer is crowded, in that its weakest molecule gains 0.4 eV less than a lone one in r²SCAN+rVV10. Any one molecule's loss can relieve that, so a fast loss may only thin the layer.", "r²SCAN+rVV10": 3.04, "rev-vdW-DF2": 3.01, "optB88-vdW": 3.08, "HSE06-D3(BJ)": 3.03, "ωB97M-V": 3.18}, {"member": "H₂O [water]", "note": "C₂H₅O* + H₂O → EtOH + OH*. Another proposed path, which might be lower, came to nothing in DFT. In r²SCAN+rVV10 that rate is 10^-5.2 s⁻¹. D3's coefficients for W switch near these structures, by a step of about 0.13 eV for each such atom, so HSE06-D3(BJ)'s values are less sure. The layer is crowded, in that its weakest molecule gains 0.4 eV less than a lone one in r²SCAN+rVV10. Any one molecule's loss can relieve that, so a fast loss may only thin the layer.", "r²SCAN+rVV10": 1.89, "rev-vdW-DF2": 1.94, "optB88-vdW": 1.92, "HSE06-D3(BJ)": 2.28, "ωB97M-V": 2.07}], "agreement": {"margin": 0.05, "all methods": {"on_each_member's_sign": {"agree": 2, "disagree": 0}, "on_each_pair's_order": {"agree": 1, "disagree": 0}}, "rev-vdW-DF2 against r²SCAN+rVV10": {"on_each_member's_sign": {"agree": 2, "disagree": 0}, "on_each_pair's_order": {"agree": 1, "disagree": 0}, "mean_difference": 0.01, "mean_absolute_difference_as_percent_of_the_mean_size": 1.6, "mean_absolute_difference_in_changes_between_members_as_percent_of_their_mean_size": 7.0}, "optB88-vdW against r²SCAN+rVV10": {"on_each_member's_sign": {"agree": 2, "disagree": 0}, "on_each_pair's_order": {"agree": 1, "disagree": 0}, "mean_difference": 0.035, "mean_absolute_difference_as_percent_of_the_mean_size": 1.4, "mean_absolute_difference_in_changes_between_members_as_percent_of_their_mean_size": 0.9}, "HSE06-D3(BJ) against r²SCAN+rVV10": {"on_each_member's_sign": {"agree": 2, "disagree": 0}, "on_each_pair's_order": {"agree": 1, "disagree": 0}, "mean_difference": 0.19, "mean_absolute_difference_as_percent_of_the_mean_size": 8.1, "mean_absolute_difference_in_changes_between_members_as_percent_of_their_mean_size": 34.8}, "ωB97M-V against r²SCAN+rVV10": {"on_each_member's_sign": {"agree": 2, "disagree": 0}, "on_each_pair's_order": {"agree": 1, "disagree": 0}, "mean_difference": 0.16, "mean_absolute_difference_as_percent_of_the_mean_size": 6.5, "mean_absolute_difference_in_changes_between_members_as_percent_of_their_mean_size": 3.5}}}]}